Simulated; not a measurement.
{"formula": "EuUO4", "space_group": "R-3m", "property": "band gap", "method": {"name": "HSE06, without phonons or spin–orbit coupling", "program": "dft", "known_error": "We have no test on such magnets, and in our tests on four magnetic dioxides of actinides HSE06 missed the measured gap by 0.3 eV on average."}, "notes": ["The least direct gap is taken within one spin.", "HSE06 with spin–orbit coupling isn't set up here for magnets.", "Spin–orbit coupling, which is left out, splits a partly filled f shell, and may change this gap markedly.", "Coordinates of k are in the reciprocal axes of the conventional cell.", "The remaining notes are on the crystal's structure and ground state.", "r²SCAN can make the volume of a compound of divalent Eu 5% too small. It also binds trivalent Eu too weakly, by about 0.6 eV for each Eu atom beyond its usual error, in our test against measurement.", "A partly filled 5f shell has several states in r²SCAN, and a calculation can end in one that is up to 0.1 eV per atom above the lowest, with another gap and another ranking of the magnetic orders.", "The ground state's moments on uranium are the spins alone, without the orbital moments that spin–orbit coupling brings. The real moments on uranium, and their order, may be quite different, or they may vanish.", "r²SCAN can give a metal moments that are too large, or that the real one lacks, and can choose the wrong order."], "caution": "The crystal's structure or ground state is in some doubt; see the notes after the results.", "values": {"band_gap_eV": 0.73, "gap_type": "indirect, but nearly direct", "valence_top_at": "Γ", "conduction_bottom_at": "zone-boundary point k = (0, 0, 1.5)", "least_direct_gap_eV": 0.76, "least_direct_gap_at": "Γ", "band_gap_with_spin_orbit_eV": null}, "structure": {"cell": {"a": 3.894, "c": 18.17}, "sites": [["Eu", "3a", 0, 0, 0], ["U", "3b", 0, 0, 0.5], ["O", "6c", 0, 0, 0.1347], ["O", "6c", 0, 0, 0.3859]], "relaxed_in": "r²SCAN", "starting_structure": "a calculated one from the Alexandria database"}, "ground_state": {"method": "r²SCAN", "program": "dft", "energy_above_hull_meV_per_atom": 0, "band_gap_eV": 0.0, "band_gap_with_spin_orbit_eV": 0.0, "magnetic_order": "ferromagnetic"}, "notes_on_the_results": {"notes": ["Both edges belong to the majority spin.", "The structure was relaxed as a metal's, since r²SCAN leaves it no gap.", "The remaining notes are on the crystal's structure and ground state.", "Its Eu has a moment of about 6 μB, which marks it as trivalent, or nearly so. The real trivalent ion has no moment in its ground state, since its orbital moment, which is left out here, cancels its spin. r²SCAN also puts its one empty majority-spin 4f level at or just above the Fermi level, which closes any real gap or makes it far too narrow.", "A distortion to a lower symmetry strains the crystal by up to 1.1% and shifts atoms by up to 0.02 Å, which is averaged out in the structure that is given.", "r²SCAN puts europium's filled 4f states too high, which often closes a gap, and then makes its magnetic order unreliable. In that functional the crystal's electrons nearly fill whole bands, so the real one may well be a semiconductor. r²SCAN puts the filled 5f levels of uranium too high and the empty ones too low, which can close a gap, and then makes its magnetic order unreliable. Such salts are usually insulators, so the real crystal may well have a gap."]}, "run_times": {"this_property": ["HSE06 single point with band energies, 3 runs (6 atoms, 196 k-points, spin-polarised): from 6.1 min to 11 min (both of those: bands at 12 k-points) on 16 vCPUs (Intel Xeon), summing to 25 min.", "PBEsol+U single point, 2 runs (6 atoms, 30 k-points, spin-polarised): 9 to 12 s each on 4 vCPUs (Intel Xeon).", "PBEsol+U search for the lowest filling of the orbitals (6 atoms, 30 k-points, spin-polarised, light settings): 41 s on 4 vCPUs (Intel Xeon).", "Together these used 6.6 vCPU-hours."]}}